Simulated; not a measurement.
{"formula": "C13H13Br3O3", "space_group": "P-1", "property": "band gap", "method": {"name": "HSE06, without phonons or spin–orbit coupling, but for the values that name the coupling", "program": "dft", "known_error": "In our tests on crystals of molecules or rare-gas atoms, HSE06's gap was 2 to 4.6 eV narrower than our G₀W₀'s and 3.8 narrower than one measured band gap, though 0.3 above one edge of absorption."}, "notes": ["Coordinates of k are in the reciprocal axes of the conventional cell."], "values": {"band_gap_eV": 4.39, "gap_type": "direct", "valence_top_at": "zone-boundary point k = (−0.5, 0.5, 0.5)", "conduction_bottom_at": "zone-boundary point k = (−0.5, 0.5, 0.5)", "least_direct_gap_eV": 4.39, "band_gap_with_spin_orbit_eV": 4.39}, "structure": {"cell": {"a": 6.622, "b": 9.395, "c": 12.315, "alpha": 98.76, "beta": 104.48, "gamma": 105.93}, "sites": [["C", "2i", 0.0197, 0.1978, 0.2184], ["C", "2i", 0.0297, 0.5958, 0.3203], ["C", "2i", 0.064, 0.3038, 0.336], ["C", "2i", 0.0465, 0.5966, 0.2142], ["C", "2i", 0.1083, 0.2999, 0.1442], ["C", "2i", 0.1723, 0.2253, 0.0461], ["C", "2i", 0.2459, 0.5954, 0.3964], ["C", "2i", 0.2286, 0.1647, 0.6122], ["C", "2i", 0.2682, 0.4372, 0.3535], ["C", "2i", 0.2743, 0.5952, 0.2179], ["C", "2i", 0.2942, 0.4377, 0.2313], ["C", "2i", 0.3546, 0.0599, 0.5846], ["C", "2i", 0.4082, 0.6938, 0.3433], ["H", "2i", 0.0289, 0.6607, 0.8931], ["H", "2i", 0.0803, 0.4093, 0.8628], ["H", "2i", 0.0322, 0.1322, -0.0143], ["H", "2i", 0.1148, 0.4114, 0.6523], ["H", "2i", 0.0737, 0.1457, 0.5461], ["H", "2i", 0.2017, 0.1649, 0.6963], ["H", "2i", 0.2293, 0.3091, -0.0012], ["H", "2i", 0.2784, 0.6319, 0.4891], ["H", "2i", 0.3061, 0.1811, 0.0783], ["H", "2i", 0.32, 0.9584, 0.6186], ["H", "2i", 0.3306, 0.0281, 0.4921], ["H", "2i", 0.4088, 0.4206, 0.4123], ["H", "2i", 0.4568, 0.4344, 0.2294], ["O", "2i", 0.0467, 0.7153, 0.6002], ["O", "2i", 0.3775, 0.3105, 0.6148], ["O", "2i", 0.4201, 0.8466, 0.3559], ["Br", "2i", 0.1966, 0.0642, 0.2616], ["Br", "2i", 0.288, 0.9243, 0.8518], ["Br", "2i", 0.3782, 0.6649, 0.0948]], "relaxed_in": "r²SCAN+rVV10", "starting_structure": "a measured one from the Crystallography Open Database"}, "ground_state": {"method": "r²SCAN+rVV10", "program": "dft", "energy_above_hull_meV_per_atom": 275, "band_gap_eV": 3.21, "magnetic_order": "none"}, "notes_on_the_results": {"notes": ["Spin–orbit coupling doesn't change the gap in r²SCAN on this structure, and so is taken not to change HSE06's."]}, "run_times": {"this_property": ["HSE06 single point with band energies (64 atoms, 12 k-points, bands at 7 k-points): 39 s on 32 vCPUs (Intel Xeon).", "r²SCAN single point, 2 runs (64 atoms): 7 s (18 k-points) and 20 s (72 k-points) on 16 vCPUs (AMD EPYC).", "r²SCAN single point with band energies, 2 runs (64 atoms, 18 k-points): 21 s (bands at 46 k-points) and 28 s (bands at 76 k-points) on 16 vCPUs (AMD EPYC).", "r²SCAN+SOC single point with band energies (64 atoms, 18 k-points, with a search for the band edges over many further k-points): 29 s on 16 vCPUs (AMD EPYC).", "Together these used 49 vCPU-minutes.", "Of these, the runs added for a study of the band edges with spin–orbit coupling (methods run: r²SCAN, r²SCAN+SOC) used 28 vCPU-minutes.", "A calculation may also rest on runs that weren't added for it."]}}